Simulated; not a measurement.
{"formula": "Sr3Ta4O12", "space_group": "Im-3", "property": "surface energy and work function", "of": {"face": "(3 1 0)", "terminations": ["half a plane of O, with SrTa2O2 at 0.54 Å beneath it as cut", "half a plane of O, with 2 O at 0.09 Å and Sr2Ta2O2 at 0.72 Å beneath it as cut"]}, "method": {"name": "r²SCAN on a slab", "program": "dft", "known_error": "In our r²SCAN tests, work functions were 0.2 eV too low on average and up to 0.7 (37 faces of 16 crystals), and five elements' mean surface energies within 21% of measurement; compounds' are untested."}, "notes": ["The surface stress is rough: in our test on one face of a metal, it went from 0.8 to 1.9 N/m with the mesh and the thickness.", "The cut leaves half of one plane on each side, and a face that ends in a whole plane can have very different values.", "The cut breaks 19.8 Sr–O (2.76 to 2.89 Å) and 7.9 Ta–O (2.00 Å) bonds per nm², for the two new faces together.", "The slab's two sides differ, so its energy and stress are their means, and any pair of numbers is in the order of the terminations.", "The slab is bare and stoichiometric. A learned potential (PET-OMat) chose its cut and starting positions, from which r²SCAN relaxed it, with its middle held. A reconstruction may have been missed, and no other thickness was tried.", "The values leave out spin–orbit coupling."], "caution": "Some of these results are doubtful; see the notes after them.", "structure": {"cell": {"a": 7.988}, "sites": [["Sr", "6b", 0, 0.5, 0.5], ["Ta", "8c", 0.25, 0.25, 0.25], ["O", "24g", 0, 0.2496, 0.2619]], "relaxed_in": "r²SCAN", "starting_structure": "a calculated one from the Alexandria database", "slab": {"atoms": 95, "thickness_A": 12.6, "surface_cell": {"a": 7.99, "b": 13.25, "gamma": 107.5}}}, "values": {"mean_surface_energy_J_per_m2": 1.34, "work_function_eV": [2.87, 3.04], "mean_tensile_surface_stress_averaged_over_directions_N_per_m": 1.9, "outer_atoms_move_out_from_slab_middle_A": [{"O": -0.05}, {"O": 0.14}]}, "ground_state": {"method": "r²SCAN", "program": "dft", "energy_above_hull_meV_per_atom": 26, "magnetic_order": "none"}, "notes_on_the_results": {"notes": ["Relaxing moves O atoms by up to 1.0 Å, so the values are of a face that has rearranged, and may no longer end as it was cut.", "Another cut of this face gives 1.28 J/m², as the mean of its two sides."]}, "run_times": {"this_property": ["The learned potential PET-OMat, first guess at the structure, which DFT may not use (19 atoms): 11 s on 4 vCPUs (AMD EPYC).", "The learned potential PET-OMat, screening and relaxations of candidate slabs, 4 runs: from 95 s (at most 112 atoms, 1 face) to 4.5 min (at most 112 atoms, 7 faces) on 16 vCPUs (AMD EPYC), summing to 11 min.", "r²SCAN relaxation in a fixed cell, 2 runs (cell with vacuum): 48 s (57 atoms, 25 k-points, 7 steps) and 3.9 min (95 atoms, 15 k-points, 8 steps) on 16 vCPUs.", "r²SCAN single point, 2 runs (49 k-points, cell with vacuum): 5 s (57 atoms) and 9 s (95 atoms) on one H100 GPU.", "r²SCAN single point, 2 runs (19 atoms): 1.8 min (833 k-points) and 3.9 min (1,274 k-points) on 4 vCPUs.", "r²SCAN relaxation in a fixed cell, 3 runs (cell with vacuum): from 71 s (38 atoms, 36 k-points, 9 steps) to 6.2 min (95 atoms, 15 k-points, 11 steps) on 16 vCPUs (AMD EPYC), summing to 10 min.", "r²SCAN single point, 5 runs: from 52 s (38 atoms, 64 k-points, cell with vacuum) to 5.0 min (95 atoms, 35 k-points, cell with vacuum) on 16 vCPUs (AMD EPYC), summing to 9.3 min.", "Together these used 9.8 vCPU-hours and 14 s of an H100.", "These runs were for 5 cuts of its faces together."]}}